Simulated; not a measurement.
{"formula": "Cu3PSe2S2", "space_group": "Pmn2_1", "property": "Seebeck coefficient against doping and temperature", "of": {"carriers": "holes"}, "method": {"name": "Boltzmann equation at a constant relaxation time, on r²SCAN's bands with spin–orbit coupling", "program": "The DFT code and BoltzTraP2 26.3.1", "known_error": "In our tests on 18 doped crystals with gaps under 1 eV in r²SCAN, it missed 76 measured coefficients by 24 μV/K in the median, and nine in ten by under 100."}, "notes": ["BoltzTraP2 interpolated the bands from 189 k-points that symmetry leaves distinct, and misses further points near the edges by about 2 meV.", "Each mass is that of one parabolic band with as many holes and the same conductivity or Seebeck coefficient. Those are of the holes alone, and count the undoped crystal's own among them.", "The values without an axis are for grains of all orientations side by side.", "While one sign of carrier conducts, the coefficient depends on how the relaxation time changes with energy, and not on its length. The second set of values has scattering in proportion to the density of states, which in doped crystals missed measurements by more, nearly always falling short, and sometimes had the wrong sign.", "Doping only moves the Fermi level in the static crystal's bands, which is crude at 10²¹ per cm³. Phonon drag and polarons are left out, and whether the crystal can be so doped or so heated isn't calculated.", "The remaining notes are on the crystal's structure and ground state.", "r²SCAN puts Cu's and Ag's filled d levels too high, so such a compound's gap is typically 0.6 to 1.1 eV too narrow, and can close."], "caution": "Some of these results are doubtful; see the notes after them.", "values": {"net_doping_per_cm3": [1e+18, 1e+19, 1e+20, 1e+21], "seebeck_coefficient_microvolt_per_K": {"300 K": [544, 348, 172, 64], "600 K": [654, 461, 270, 119], "900 K": [110, 490, 332, 158]}, "seebeck_coefficient_with_scattering_by_density_of_states_microvolt_per_K": {"300 K": [452, 260, 104, 22], "600 K": [552, 376, 190, 55], "900 K": [-209, 344, 249, 87]}, "seebeck_coefficient_by_axis_microvolt_per_K": {"a": {"300 K": [536, 342, 167, 56], "600 K": [644, 450, 259, 106], "900 K": [136, 479, 316, 142]}, "b": {"300 K": [535, 339, 158, 102], "600 K": [675, 486, 301, 170], "900 K": [99, 535, 385, 211]}, "c": {"300 K": [574, 378, 196, 69], "600 K": [674, 482, 289, 126], "900 K": [59, 498, 346, 166]}}, "conductivity_over_relaxation_time_1e18_per_ohm_m_s": {"300 K": [0.031, 0.31, 2.8, 20], "600 K": [0.025, 0.24, 2.3, 19], "900 K": [0.07, 0.22, 2.0, 18]}, "conductivity_over_relaxation_time_by_axis_1e18_per_ohm_m_s": {"a": {"300 K": [0.068, 0.66, 5.8, 38], "600 K": [0.049, 0.49, 4.7, 35], "900 K": [0.13, 0.41, 3.8, 31]}, "b": {"300 K": [0.0084, 0.083, 0.72, 5.8], "600 K": [0.0067, 0.066, 0.64, 6.7], "900 K": [0.025, 0.072, 0.68, 7.2]}, "c": {"300 K": [0.018, 0.18, 1.8, 17], "600 K": [0.018, 0.18, 1.7, 16], "900 K": [0.059, 0.17, 1.6, 15]}}, "undoped_seebeck_coefficient_microvolt_per_K": {"600 K": -195, "900 K": -95}, "undoped_seebeck_coefficient_with_scattering_by_density_of_states_microvolt_per_K": {"600 K": -562, "900 K": -313}, "undoped_seebeck_coefficient_by_axis_microvolt_per_K": {"a": {"600 K": -87, "900 K": -67}, "b": {"600 K": -394, "900 K": -106}, "c": {"600 K": -311, "900 K": -146}}, "undoped_conductivity_over_relaxation_time_1e18_per_ohm_m_s": {"600 K": 0.0024, "900 K": 0.069}, "undoped_conductivity_over_relaxation_time_by_axis_1e18_per_ohm_m_s": {"a": {"600 K": 0.0042, "900 K": 0.12}, "b": {"600 K": 0.001, "900 K": 0.025}, "c": {"600 K": 0.0021, "900 K": 0.061}}, "undoped_carriers_of_each_sign_per_cm3": {"600 K": 3.9e+16, "900 K": 1.4e+18}, "fermi_level_below_the_valence_band_top_eV": {"300 K": [-0.09, -0.03, 0.04, 0.18], "600 K": [-0.26, -0.14, -0.01, 0.16], "900 K": [-0.4, -0.27, -0.09, 0.13]}, "conductivity_mass_in_electron_masses": {"300 K": [0.9, 0.91, 1.0, 1.4], "600 K": [1.2, 1.2, 1.2, 1.4], "900 K": [1.4, 1.4, 1.4, 1.6]}, "seebeck_mass_in_electron_masses": {"300 K": [1.5, 1.5, 1.6, 2.2], "600 K": [1.8, 1.8, 1.9, 2.2], "900 K": [2.0, 2.0, 2.0, 2.2]}, "highest_power_factor_over_relaxation_time_1e10_W_per_m_K2_s": {"300 K": 8.6, "600 K": 28, "900 K": 45}, "doping_at_that_power_factor_per_cm3": {"300 K": 2e+20, "600 K": 1e+21, "900 K": 1e+21}, "seebeck_coefficient_at_that_power_factor_microvolt_per_K": {"300 K": 138, "600 K": 119, "900 K": 158}, "gap_of_these_bands_eV": 0.8}, "structure": {"cell": {"a": 7.371, "b": 6.509, "c": 6.238}, "sites": [["Cu", "2a", 0, 0.1721, 0], ["Cu", "4b", 0.2476, 0.3406, 0.4621], ["P", "2a", 0, 0.8188, 0.492], ["Se", "2a", 0, 0.1435, 0.6127], ["Se", "2a", 0, 0.8241, 0.1311], ["S", "4b", 0.2348, 0.6623, 0.6016]], "relaxed_in": "r²SCAN", "starting_structure": "a calculated one from the Materials Project"}, "ground_state": {"method": "r²SCAN", "program": "dft", "energy_above_hull_meV_per_atom": 19, "magnetic_order": "none"}, "notes_on_the_results": {"notes": ["The undoped crystal's own electrons and holes change the coefficient by 10 μV/K or more up to 10¹⁹ per cm³ at 900 K, and the second set's often at heavier doping and lower temperature too. Those values hang on the gap, and on giving electrons and holes the same relaxation time. r²SCAN usually makes a gap too narrow. HSE06 gives these bands a gap of 1.56 eV.", "The bands have a gap of 0.80 eV, against a gap of 0.81 eV without spin–orbit coupling.", "Within 0.3 eV of their top, the valence bands have maxima at Γ (one valley), at the zone-boundary point k = (0, 0.5, 0) (one valley, 0.03 eV lower), at Γ (one valley, 0.12 eV lower), at Γ (one valley, 0.17 eV lower) and further off at other points. Here k is in the reciprocal axes of the conventional cell. Valleys with a barrier of under 15 meV between them count as one.", "The undoped values hang on the gap, and the coefficient above all on the assumption that electrons and holes have the same relaxation time. At 600 K they hold only for a perfect crystal, since a real one's defects can outnumber so few carriers. At 300 K the gap is too wide for the sums to give them.", "The highest power factor is sought among the dopings of 10¹⁷ to 10²¹ per cm³ that give the coefficient the carriers' own sign, and leave the Fermi level within 0.5 eV of the gap. At 600 and 900 K it is still rising at one of those limits."]}, "run_times": {"this_property": ["r²SCAN+SOC single point with band energies, 4 runs (16 atoms, 72 k-points): from 28 s (bands at 4 k-points) to 1.7 min (bands at 105 k-points) on 16 vCPUs (AMD EPYC), summing to 4.4 min.", "BoltzTraP2, band interpolation and Boltzmann transport (16 atoms, 24 bands, 189 irreducible k-points): 12 s on 4 vCPUs (AMD EPYC).", "BoltzTraP2, band interpolation and search for valleys (16 atoms, 24 bands, 189 irreducible k-points): 8 s on 4 vCPUs (AMD EPYC).", "Together these used 71 vCPU-minutes."]}}